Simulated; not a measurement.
{"formula": "NaNp2F7", "space_group": "C2/m", "property": "relaxed structure and formation energy", "method": {"name": "r²SCAN", "program": "dft", "known_error": "On compounds of Pa to Cm in our tests, with or without rVV10, it missed over 50 measured formation enthalpies by 0.07 to 0.08 eV per atom and 147 volumes by 2.2% on average."}, "notes": ["A learned potential took the relaxation's first steps, and DFT finished it. No distortion of lower symmetry was looked for, except any that an order of spins or orbitals brings, so the crystal may be unstable against one.", "The values with spin–orbit coupling rest on a further run, with no atom moved and the spins started along c. All the others leave it out. With Pa to Cm we haven't tested the coupling's effect on the formation energy against measurement, and it can differ much between functionals and between programs.", "The hull is built from a list of measured and predicted phases of these elements, in the same method. Most of those were relaxed by a learned potential and then loosely by DFT, which in a few left the potential's cell as it was.", "In our tests the cohesive energies of Th to Cm missed by up to 1 eV per atom.", "A label such as F1 counts that element's sites, in the structure's order.", "The formation energy is relative to bcc Na, α-Np and F₂ molecules.", "Our list of phases has no other structure of this formula, so none was compared.", "A partly filled 5f shell has several states in r²SCAN, and a calculation can end in one that is up to 0.1 eV per atom above the lowest, with another gap and another ranking of the magnetic orders. An order of the 5f electrons can distort a crystal far more here than it really does: in our tests it strained a cubic one by 3.5%.", "The moments on neptunium are the spins alone, without the orbital moment, which opposes the spin and is usually as large or larger. The real moments on neptunium, and their order, may be quite different, or they may vanish.", "Neptunium has no stable isotope, so this crystal is radioactive.", "With spin–orbit coupling a gap in r²SCAN is usually too narrow, so it needn't be nearer the real one than the gap without.", "r²SCAN can choose the wrong magnetic order, or give one to a crystal that really has none."], "values": {"formation_energy_eV_per_atom": -3.869, "energy_above_hull_meV_per_atom": 97, "cohesive_energy_eV_per_atom": 5.46, "band_gap_eV": 1.81, "gap_is_direct": false, "least_direct_gap_eV": 1.89, "density_g_per_cm3": 6.56, "volume_Å3_per_atom": 15.96, "magnetic_order": "antiferromagnetic", "kind_of_order_is_decided_in_this_method": true, "net_moment_μB_per_formula_unit": 0.0, "formation_energy_with_spin_orbit_eV_per_atom": -3.814, "band_gap_with_spin_orbit_eV": 1.62, "dimensions_of_bonding": 3, "is_polar": false, "nearest_neighbours_Å": {"Np–F": 2.24, "Na–F": 2.49}, "neighbours": {"Na": "8 F (2 at 2.49, 2 at 2.52 and 4 at 2.55 Å) [NaF₈ cube]", "Np": "8 F at 2.24 to 2.47 Å [distorted NpF₈ cube]", "F1": "2 Np at 2.34 Å (180° apart)", "F2": "3 Np (1 at 2.46 and 2 at 2.47 Å) and 1 Na at 2.49 Å", "F3": "3 Np (1 at 2.40 and 2 at 2.44 Å)", "F4": "1 Np at 2.24 Å and 3 Na (1 at 2.52 and 2 at 2.55 Å)"}, "shortest_distances_of_other_pairs_Å": {"Na–Np": 3.89}, "lowest_mixture_of_other_formulas": [{"formula": "NpF3", "space_group": "P6_3cm", "share_of_atoms": 0.8, "formation_energy_eV_per_atom": -4.219, "structure_is_by_analogy": true}, {"formula": "NaF", "space_group": "Fm-3m", "share_of_atoms": 0.2, "formation_energy_eV_per_atom": -2.951, "structure_is_from": "the Materials Project"}], "energy_above_that_mixture_meV_per_atom": 97}, "structure": {"cell": {"a": 7.114, "b": 4.17, "c": 11.311, "beta": 107.98}, "sites": [["Na", "2a", 0, 0, 0], ["Np", "4i", 0.4723, 0, 0.2881], ["F", "2d", 0, 0.5, 0.5], ["F", "4i", 0.109, 0, 0.2318], ["F", "4i", 0.1752, 0, 0.6706], ["F", "4i", 0.3716, 0, 0.0801]], "relaxed_in": "r²SCAN", "before_relaxation": {"source": "a calculated one from the Alexandria database", "space_group": "R-3m", "cell": {"a": 4.154, "c": 32.826}, "sites": [["Na", "3a", 0, 0, 0], ["Np", "6c", 0, 0, 0.4297], ["F", "3b", 0, 0, 0.5], ["F", "6c", 0, 0, 0.0778], ["F", "6c", 0, 0, 0.2225], ["F", "6c", 0, 0, 0.3616]]}}, "notes_on_the_results": {"notes": ["The crystal's relaxation began in space group R-3m with 10 atoms in the primitive cell, and didn't keep that symmetry.", "Through its 8 F, Na shares edges with 6 Na and 6 Np. Through its 8 F, Np shares edges with 3 Na and 6 Np, and a corner with 1 Np.", "The band gap is indirect, from Γ to a point near k = (0, 0.58, 0). The least direct gap lies at a point near k = (0.03, 0.58, −0.08). r²SCAN puts the filled 5f levels of neptunium too high and the empty ones too low, so the real gap may be much wider than r²SCAN's, as it was by 1.5 to 2 eV in our tests of three dioxides. Here k is in the reciprocal axes of the conventional cell."]}, "run_times": {"relaxation_and_ground_state": ["The learned potential PET-OMat, first guess at the structure, which DFT may not use (10 atoms): 11 s on 4 vCPUs (AMD EPYC).", "r²SCAN single point, 12 runs (spin-polarised): from 27 s to 7.1 min (both of those: 10 atoms, 100 k-points, light settings) on 4 vCPUs (Intel Xeon), summing to 17 min.", "r²SCAN single point, 17 runs (spin-polarised): from 31 s (20 atoms, 72 k-points, light settings) to 5.1 min (40 atoms, 108 k-points) on 16 vCPUs (Intel Xeon), summing to 28 min.", "r²SCAN relaxation, 4 runs (spin-polarised): from 77 s (10 atoms, 338 k-points, 6 steps) to 25 min (40 atoms, 16 k-points, 8 steps) on 16 vCPUs (Intel Xeon), summing to 47 min.", "r²SCAN relaxation, with its SCF unconverged, 3 runs (spin-polarised): from 33 s (10 atoms, 60 k-points) to 3.5 min (40 atoms, 16 k-points) on 16 vCPUs (Intel Xeon), summing to 5.2 min.", "r²SCAN single point with band energies, 2 runs (10 atoms, 243 k-points, spin-polarised): 62 s (bands at 36 k-points) and 87 s (bands at 137 k-points) on 16 vCPUs (Intel Xeon).", "r²SCAN single point with band energies (10 atoms, 36 k-points, bands at 13 k-points, spin-polarised): 71 s on 4 vCPUs (Intel Xeon).", "r²SCAN+SOC single point with band energies, 2 runs (10 atoms, 36 k-points): 1.7 min (bands at 13 k-points) and 3.0 min (with a search for the band edges over many further k-points) on 16 vCPUs (Intel Xeon).", "Together these used 25 vCPU-hours."]}}